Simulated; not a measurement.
{"formula": "Ce2Np2N7", "space_group": "Fd-3m", "property": "Mössbauer parameters", "of": {"nucleus": "237Np"}, "method": {"name": "r²SCAN", "program": "dft", "known_error": "In our tests its isomer shifts missed 6 measured ones by 6 mm/s on average, of a range of 92."}, "notes": ["The parameters are for atoms at rest. They are calculated with harder PAW data than usual. Velocities are for the γ ray of 59.54 keV. The coupling is eQVzz, for the ground level's tabulated quadrupole moment Q of +3886 mb (Stone, IAEA, INDC(NDS)-0833, 2021).", "The isomer shift is against NpAl₂, from the density at the nucleus by a straight line that is fitted to the measured shifts of 6 sites. So few sites, of which only one is in a metal, make the known error itself unsure. The one of Np(VI) was missed by 16 mm/s when it was left out of the fit. We haven't compared this nucleus's calculated couplings with measured ones.", "Spin–orbit coupling is left out, which can move the gradients at and beside Ce and Np. In our tests it moved some heavy elements' by next to nothing, and Bi's in Bi₂Se₃ by over half.", "The gradients are those of the magnetic state, whose order, uneven filling of the orbitals or slight distortion can give a site a gradient or an asymmetry that the structure's symmetry forbids.", "A range runs over a site's atoms, which the magnetic state makes differ.", "The remaining notes are on the crystal's structure and ground state.", "A partly filled 5f shell has several states in r²SCAN, and a calculation can end in one that is up to 0.1 eV per atom above the lowest, with another gap and another ranking of the magnetic orders.", "The ground state's moments on neptunium are the spins alone, without the orbital moments that spin–orbit coupling brings. The real moments on neptunium, and their order, may be quite different, or they may vanish.", "r²SCAN puts the filled 5f levels of neptunium too high and the empty ones too low, so the real gap may be much wider than r²SCAN's.", "The ground state's two gaps alone don't show whether spin–orbit coupling has inverted the bands.", "With spin–orbit coupling a gap in r²SCAN is usually too narrow, unless the bands are inverted, so it needn't be nearer the real one than the gap without.", "r²SCAN can choose the wrong magnetic order, or give one to a crystal that really has none."], "caution": "The crystal's structure or ground state is in some doubt; see the notes after the results.", "structure": {"origin_choice": 2, "cell": {"a": 10.711}, "sites": [["Ce", "16c", 0, 0, 0], ["Np", "16d", 0.5, 0.5, 0.5], ["N", "8a", 0.125, 0.125, 0.125], ["N", "48f", 0.4133, 0.125, 0.125]], "relaxed_in": "r²SCAN", "starting_structure": "a calculated one from the Alexandria database"}, "values": {"sites": {"Np": {"isomer_shift_mm_per_s": {"from": -71, "to": -54}, "quadrupole_coupling_mm_per_s": null}}}, "ground_state": {"method": "r²SCAN", "program": "dft", "energy_above_hull_meV_per_atom": 11, "magnetic_order": "ferromagnetic"}, "notes_on_the_results": {"notes": ["At Np the calculation gives a quadrupole coupling eQVzz of +83.73 to +87.76 mm/s, from Vzz = +42.8 to +44.9 along ⟨111⟩ and η = 0.09 to 0.25, with Vzz in 10²¹ V/m².", "No quadrupole coupling is given as a value, since the f shell may be partly filled, and this calculation can't be relied on for which of its orbitals are filled.", "No hyperfine field is given, since at Np it usually comes mostly from the 5f electrons' orbital moment, which needs spin–orbit coupling.", "The remaining notes are on the crystal's structure and ground state.", "In its magnetic order, a distortion strains the crystal by up to 0.6% and shifts atoms by up to 0.03 Å, which is averaged out in the structure that is given."]}, "run_times": {"this_property": ["r²SCAN single point with electric field gradients (22 atoms, 5×5×5 k-mesh, spin-polarised, 800 eV cutoff): 3.8 min on 16 vCPUs (Intel Xeon)."]}}